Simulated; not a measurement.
{"material": "Ni₂Ga with Sn on 4 of 8 Ga sites", "family": "alloyed compounds of solder joints and wire bonds", "design": {"compound": "Ni2Ga", "pad_additive": "none", "pad_percent": 30, "solder_additive": "Sn", "solder_percent": 50}, "formula": "Ni4GaSn", "started_from": "a structure of the plain compound from a list of calculated crystals, which a learned potential may have relaxed", "space_group_of_that_start": "P6_3/mmc", "method": "r²SCAN, at 0 K, with the cell and atoms relaxed and without spin–orbit coupling", "check_against_measurements": {"summary": "For plain compounds the change of volume passed its check against diffraction, where differences between two missed by 1.6 percentage points (root mean square, 106 crystals), or 2.1 for those of Fe and Co (19). So did an additive's effect on it in alloys without Fe or Co, missing by 0.8 in 10 series. The heat was compared with calorimetry on 52 crystals, and on 11 additions, whose effects it missed by 3.7 kJ for each mole of atoms, against a bar of 2.5, and the energy above rivals is unchecked.", "properties": {"change of volume": {"bar": "missed, with an error in an additive's effect of 1.01 percentage points in alloys with Fe or Co, the only ones that missed, against a bar of 1 and 1.7 for predicting no change", "least_change_taken_as_resolved": "2.2 percentage points"}, "heat of reaction": {"bar": "missed, with an error in a change of 11 kJ for each mole of atoms, against a bar of 8 and 27 for predicting no change", "least_change_taken_as_resolved": "11.1 kJ/mol of atoms"}}}, "warnings": "The compound is in the lowest of the ordered structures that were tried, which isn't always the one that is known, and it may form only when hot or under pressure. Most measured compounds of Cu, Ni, Fe and Co give out more heat than is calculated, so a positive heat needn't mean that one doesn't form. The rivals are the elements and a list of binary compounds, calculated in the same way, with no solid solutions or ternary compounds. Phonons aren't tested.", "volume_change_on_forming_from_the_solid_elements_percent": -15.46, "heat_of_formation_kJ_per_mole_of_atoms": -20.74, "energy_above_its_rivals_kJ_per_mole_of_atoms": 6.91, "rivals_lowest_mixture_by_shares_of_the_atoms": {"Ni3Ga": 0.417, "Ni3Sn2": 0.417, "Ni5Ga3": 0.167}, "largest_move_of_an_atom_on_relaxing_angstrom": 0.32, "largest_strain_of_the_cells_shape_percent": 0.9, "passes_the_test_of_stability": true, "test_of_stability": "On relaxing, no atom moves by over 0.6 Å and the cell's shape strains by at most 12%. The crystal also lies at most 5 kJ for each mole of atoms above its rivals, or, if the compound without additives already lies above its own rivals, at most 5 kJ more than that.", "volume_cubic_angstrom_per_atom": 12.514, "density_g_per_cm3": 9.359, "structure_before_relaxing": {"cell_angstrom": [[6.5495, 0.0, 0.0], [2.6628, 5.9837, 0.0], [2.5911, 1.683, 7.6378]], "symbols": ["Ga", "Ga", "Ni", "Ni", "Ni", "Ni", "Sn", "Sn", "Ni", "Ni", "Ni", "Ni", "Ga", "Ga", "Ni", "Ni", "Ni", "Ni", "Sn", "Sn", "Ni", "Ni", "Ni", "Ni"], "fractional_positions": [[0.04167, 0.70833, 0.8125], [0.45833, 0.79167, 0.9375], [0.75, 0.75, 0.125], [0.20833, 0.54167, 0.0625], [0.29167, 0.95833, 0.6875], [0.0, 0.0, 0.0], [0.04167, 0.70833, 0.3125], [0.45833, 0.79167, 0.4375], [0.75, 0.75, 0.625], [0.20833, 0.54167, 0.5625], [0.29167, 0.95833, 0.1875], [0.0, 0.0, 0.5], [0.54167, 0.20833, 0.0625], [0.95833, 0.29167, 0.1875], [0.25, 0.25, 0.375], [0.70833, 0.04167, 0.3125], [0.79167, 0.45833, 0.9375], [0.5, 0.5, 0.25], [0.54167, 0.20833, 0.5625], [0.95833, 0.29167, 0.6875], [0.25, 0.25, 0.875], [0.70833, 0.04167, 0.8125], [0.79167, 0.45833, 0.4375], [0.5, 0.5, 0.75]]}, "structure_after_relaxing": {"cell_angstrom": [[6.5199, -0.0095, -0.0266], [2.642, 5.9793, 0.0023], [2.5462, 1.6957, 7.6927]], "symbols": ["Ga", "Ga", "Ni", "Ni", "Ni", "Ni", "Sn", "Sn", "Ni", "Ni", "Ni", "Ni", "Ga", "Ga", "Ni", "Ni", "Ni", "Ni", "Sn", "Sn", "Ni", "Ni", "Ni", "Ni"], "fractional_positions": [[0.02749, 0.72857, 0.81825], [0.44683, 0.76696, 0.94624], [0.75682, 0.74599, 0.12496], [0.19808, 0.52558, 0.05814], [0.29021, 0.94311, 0.70237], [-0.0, 0.0, -0.0], [0.05704, 0.71324, 0.30807], [0.46145, 0.7921, 0.43566], [0.74732, 0.74949, 0.63244], [0.1916, 0.55343, 0.58536], [0.32784, 0.97755, 0.15665], [-0.0, 0.0, 0.5], [0.55317, 0.23304, 0.05376], [0.97251, 0.27143, 0.18175], [0.25268, 0.25051, 0.36756], [0.70979, 0.05689, 0.29763], [0.80192, 0.47442, 0.94186], [0.50807, 0.50094, 0.23798], [0.53855, 0.2079, 0.56434], [0.94296, 0.28676, 0.69193], [0.24318, 0.25401, 0.87504], [0.67216, 0.02245, 0.84335], [0.8084, 0.44657, 0.41464], [0.49193, 0.49906, 0.76202]]}, "additives_sites": "One ordered arrangement, the lowest that the learned potential PET-MAD found on relaxing candidates. It also gave the starting volume.", "unused_percentage": "Where the design's additive is \"none\", nothing is added, and the percentage beside it has no effect.", "run_times": ["search of arrangements with the learned potential PET-MAD (24 atoms): 82 s on 16 vCPUs (AMD EPYC).", "r²SCAN relaxation of the cell (24 atoms): 1,922 s on 16 vCPUs (Intel Xeon).", "r²SCAN relaxation of the cell (24 atoms): 219 s on 60 vCPUs (AMD EPYC).", "r²SCAN bands in the DFT code (24 atoms): 53 s on 60 vCPUs (AMD EPYC)."]}